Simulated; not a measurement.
{"formula": "Ca6Pb2NF", "space_group": "Fm-3m", "property": "refractive index and optical absorption", "method": {"name": "r²SCAN with spin–orbit coupling, by independent particles, with the shift that would give HSE06's gap without the coupling, and without excitons, local fields or phonons", "program": "dft"}, "notes": ["Optical spectrum by independent particles, in the DFT code with r²SCAN and spin–orbit coupling, on the structure that r²SCAN relaxed, without excitons, local fields or phonons. Each transition is smeared by 0.1 eV, which limits how well an onset is placed.", "The remaining notes are on the crystal's structure and ground state.", "The ground state's two gaps alone don't show whether spin–orbit coupling has inverted the bands.", "Without spin–orbit coupling, the gap in r²SCAN of a compound of Pb, Bi or Po can be far wider than the real one, as it is in PbTe and Bi₂Te₃.", "With spin–orbit coupling a gap in r²SCAN is usually too narrow, unless the bands are inverted, so it needn't be nearer the real one than the gap without."], "caution": "Some of these results are doubtful; see the notes after them.", "values": {"refractive_index_at_589_nm": null, "onset_of_direct_absorption_at_1_per_μm_eV": null}, "structure": {"cell": {"a": 9.828}, "sites": [["Ca", "24e", 0.2406, 0, 0], ["Pb", "8c", 0.25, 0.25, 0.25], ["N", "4a", 0, 0, 0], ["F", "4b", 0.5, 0.5, 0.5]], "relaxed_in": "r²SCAN", "starting_structure": "a calculated one from the Alexandria database"}, "ground_state": {"method": "r²SCAN", "program": "dft", "energy_above_hull_meV_per_atom": 0, "magnetic_order": "none"}, "notes_on_the_results": {"notes": ["Since the unshifted direct gap with the coupling is so narrow, none of the figures in these notes is given as a value.", "Every transition is moved up by 0.22 eV, which without the coupling would make the least direct gap 0.64 eV, as in HSE06. The coupling narrows r²SCAN's least direct gap by 0.33 eV, to 0.09 eV, which the shift makes 0.31 eV. It narrows r²SCAN's band gap by 0.33 eV, and the same change turns the 0.64 eV in HSE06 into 0.31 eV.", "Averaged over polarisations, absorption reaches 1 per μm (10⁴ cm⁻¹) at 0.31 eV, which is at the band gap of 0.31 eV, and 10 per μm at 1.16 eV. At 589 nm (2.10 eV) it is 30 per μm.", "Up to 7 eV, the mean ε₂, smoothed by 0.1 eV, has peaks of 11 at 2.6 eV, 13 at 3.3 eV and 4.4 at 6.1 eV.", "With the ions held, the mean permittivity is 19.12 in the static limit, for a long-wave index of 4.37. At 589 nm the refractive index is 3.51. That photon's energy lies above the direct gap, so the index there is the real part of a complex one, and can change fast with the wavelength. The index doesn't rise from 656 nm to 486, where it is 3.56 and 3.33, so it has no Abbe number.", "Sunlight (AM1.5G) offers 68.9 mA/cm² above the band gap of 0.31 eV, of which a film 500 nm thick on a mirror, with no reflection at its front, absorbs 68.8. With only the radiative loss of a perfect absorber with that gap, the film's efficiency would be 5.3%.", "Without the coupling, by the same functional and shift, absorption would reach 1 per μm at 0.64 eV, which is at its band gap of 0.64 eV; at 589 nm the absorption would be 31 per μm and the index 3.58; the film's efficiency would be 20.6%.", "The shift exceeds the unshifted direct gap with the coupling, so the strength of the absorption near the edge is uncertain. With the coupling the unshifted direct gap is under 0.15 eV. In this sum one k-point at so narrow a gap stands for its whole cell of the mesh, or is missed, so the absorption near the edge and the permittivity can be out several times over."], "on_the_method": {"known_error": "Our tests don't cover a spectrum that fails its checks."}}, "run_times": {"this_property": ["HSE06 single point (10 atoms, 4×4×4 k-mesh): 10 s on 16 vCPUs (AMD EPYC).", "r²SCAN+SOC single point with band energies (10 atoms, 4×4×4 k-mesh, with a search for the band edges over many further k-points): 5 s on 16 vCPUs (AMD EPYC).", "r²SCAN+SOC ground state and band symmetries (10 atoms, 4×4×4 k-mesh): 16 s on 16 vCPUs (AMD EPYC).", "r²SCAN+SOC single point with independent-particle optics (10 atoms, 5×5×5 k-mesh, 25×25×25 k-mesh for the optics, 250 bands): 4.5 min on 16 vCPUs (AMD EPYC).", "r²SCAN single point with independent-particle optics (10 atoms, 5×5×5 k-mesh, 25×25×25 k-mesh for the optics, 125 bands): 30 s on 16 vCPUs (AMD EPYC).", "r²SCAN single point with independent-particle optics (10 atoms, 5×5×5 k-mesh, 125 bands, k·p interpolation between the k-points): 47 s on 4 vCPUs (Intel Xeon).", "Together these used 91 vCPU-minutes."]}}